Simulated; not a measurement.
{"material": "amorphous SiO₂/largely crystalline HfO₂ with an oxide layer of 50% Ba and 50% Ta", "family": "dipole layers between amorphous silica and largely crystalline hafnia", "design": {"dopant": "Ta", "codopant": "Ba", "share": 50}, "added_cations_1e14_per_cm2": {"Ba": 3.63, "Ta": 3.63}, "method": "Learned potentials made this structure. NEP89 quenched the two films, and PET-MAD relaxed them, and then, with every mass set to 25 u, melted the middle of the stack at 5000 K, held it at 3200 K for 4.5 ps, cooled it to 1400 K in 9 ps and then to 100 K, and relaxed it. r²SCAN at 500 eV (PAW, Γ point, dipole correction) then relaxed it for up to 12 steps, towards 0.12 eV/Å. Atoms tagged 0 stayed where the potentials put them, and those tagged 2 moved as one body. The undoped stacks' and crystalline oxides' values were calculated beforehand in the DFT code, with the same PAW files. A threshold shift is the vacuum step of a blank, which is the same stack with a layer of HfO₂, less this stack's.", "check_against_measurements": "This method missed its check: for six elements, differences between mean shifts were 0.32 V off, where 0.25 was allowed and predicting no change gives 0.44. That supports a large change's direction, and not its size. The other quantities are unchecked. No measured shift was compared for Ba.", "limits": "There is no silicon channel, gate metal or fixed charge, and the layer was put at the interface by hand. The potentials have no explicit long-range electrostatics. PET-MAD's energies favour large dipoles more than r²SCAN's do, so it probably exaggerates differences between layers. The slab's free faces can set its gap. The melt's height is fixed by an assumed volume for each oxide, which the added thickness mostly repeats.", "note": "This is one small glass. Its step scatters from glass to glass by 0.6 to 1.2 V, depending on the layer, so only the mean of many is a prediction. A state's shares are as the DFT code divides it among the atoms, and another division would give other shares.", "zero_of_the_shifts": "The blank only adds HfO₂ to HfO₂, which should shift nothing, yet its vacuum step lies 0.26 ± 0.05 V from that of the stack with no layer, for an unknown cause. So the zero of these shifts is unsure by about that much, and those from the blank were mostly more negative than the measured ones.", "threshold_shift_of_all_cells_V": {"mean": -0.731, "standard_error": 0.082, "cells": 128, "mean_from_the_stack_with_no_layer": -0.466}, "r2SCAN": {"vacuum_step_hafnia_less_silica_eV": -0.093, "slab_gap_eV": 4.07, "highest_filled_state_shares": {"O": 0.96, "Si": 0.0, "Hf": 0.03, "Ta": 0.0, "Ba": 0.0}, "lowest_empty_state_shares": {"O": 0.41, "Si": 0.02, "Hf": 0.54, "Ta": 0.01, "Ba": 0.01}, "threshold_shift_V": -1.246, "largest_force_left_eV_per_angstrom": 0.042, "dopants": {"Ba": {"effective_coordination_number": 5.56, "oxygen_bond_angstrom": 2.747, "share_of_its_oxygens_on_Si": 0.5, "share_of_its_oxygens_on_Hf": 0.5}, "Ta": {"effective_coordination_number": 4.97, "oxygen_bond_angstrom": 1.95, "share_of_its_oxygens_on_Si": 0.2, "share_of_its_oxygens_on_Hf": 0.75}}, "Si_O_Si_bridges": 42, "oxygens_on_one_Si": 12, "O_O_bonds": 0}, "structure_from_the_learned_potentials": {"cell_angstrom": [10.5, 10.5, 30.0], "elements": "O Si O O O O Si O O O Si O O O Si O O Si O Si O Si O O O Si O Si Si O Si Si O O O O Si O O O O O Si O O O O O Si Si Si Si O O O O O O O O Si O O Si Si Si O O Si O Si O Hf O O O Hf Hf Hf O O O Hf Hf O O O Hf Hf O O Hf O O O O Hf O O Hf Hf Hf O O O O O O Hf O Hf O O O O O Hf O Hf Hf O Hf O Hf O O O O O O Hf O Hf O O O O O Hf Hf O O O O O O O O Ta O Ta Ba O O Ta Ba O O O O Ba O O Ta Ba O", "tags": "1010111101100101101110101000101111011100001000010010101001000001011011002222222111221221121211111221122211222111212121212121212122112212121112111111111111111111111111", "positions_angstrom": [[7.208, 2.388, 11.375], [9.276, 6.598, 8.873], [9.993, 6.149, 12.816], [2.996, 5.014, 5.156], [9.6, 1.987, 10.209], [8.088, 10.451, 10.992], [9.201, 5.401, 11.578], [8.978, 5.198, 18.484], [1.563, 6.036, 6.887], [9.002, 6.537, 10.436], [8.841, 4.176, 17.223], [9.256, 2.443, 7.44], [2.486, 1.594, 8.88], [1.606, 9.799, 13.605], [8.118, 1.306, 7.329], [9.038, 8.513, 12.52], [2.588, 5.915, 10.564], [5.619, 5.34, 8.427], [4.138, 1.56, 10.711], [3.155, 0.531, 9.904], [7.715, 4.892, 11.781], [3.418, 9.474, 7.41], [8.377, 0.538, 19.519], [8.483, 7.932, 8.354], [3.966, 9.266, 12.646], [4.455, 5.193, 5.858], [5.246, 6.572, 5.496], [1.819, 4.564, 6.223], [2.77, 10.385, 12.712], [4.248, 5.209, 7.516], [5.097, 8.065, 12.71], [0.332, 3.074, 10.256], [6.426, 8.664, 12.002], [10.322, 4.395, 11.036], [0.328, 7.123, 8.819], [4.602, 6.694, 11.988], [7.765, 9.544, 12.312], [1.657, 2.672, 11.155], [0.644, 3.569, 8.727], [4.739, 2.2, 7.573], [10.146, 8.079, 6.445], [4.772, 8.794, 6.834], [9.312, 7.403, 13.705], [6.522, 4.073, 7.908], [7.016, 1.912, 6.295], [3.622, 9.763, 9.012], [6.17, 6.789, 7.954], [3.086, 1.515, 13.01], [5.922, 2.996, 6.817], [5.887, 7.631, 6.581], [8.022, 1.438, 10.317], [8.675, 8.676, 6.929], [9.359, 10.093, 16.272], [8.685, 10.321, 6.978], [2.244, 10.372, 11.103], [0.257, 4.085, 6.12], [2.465, 3.141, 6.744], [7.969, 6.794, 14.296], [2.119, 8.528, 7.263], [7.323, 1.287, 8.744], [10.026, 3.853, 7.573], [3.101, 0.407, 6.677], [5.366, 3.873, 5.557], [4.01, 5.475, 11.063], [0.922, 7.451, 7.326], [7.576, 3.455, 12.62], [6.422, 3.918, 13.705], [9.201, 5.213, 7.974], [3.233, 2.533, 11.68], [5.206, 5.209, 9.966], [3.167, 1.871, 7.425], [7.318, 8.254, 6.091], [9.672, 2.413, 23.315], [8.317, 9.417, 24.775], [3.066, 5.913, 24.785], [8.317, 5.913, 24.777], [9.685, 5.912, 23.308], [7.016, 4.161, 24.414], [9.685, 9.414, 23.306], [4.763, 8.488, 18.098], [3.049, 7.497, 19.716], [9.516, 9.614, 21.231], [1.77, 7.663, 24.415], [7.022, 7.664, 24.406], [7.225, 3.643, 20.165], [8.258, 0.677, 22.825], [5.867, 2.415, 24.843], [2.611, 8.874, 18.236], [5.129, 7.6, 19.955], [3.009, 4.156, 22.834], [4.316, 9.354, 21.201], [1.762, 0.665, 24.422], [3.31, 0.276, 18.686], [7.646, 10.331, 13.699], [4.78, 5.958, 21.24], [2.968, 9.318, 16.161], [4.986, 8.444, 16.078], [0.615, 2.413, 24.844], [5.538, 4.161, 23.03], [0.877, 9.488, 15.594], [2.107, 3.925, 20.736], [4.433, 5.914, 23.312], [0.289, 4.161, 23.032], [5.877, 5.918, 24.835], [4.211, 2.707, 21.114], [7.041, 8.691, 16.368], [3.021, 7.666, 22.831], [5.536, 0.667, 23.03], [4.42, 2.415, 23.322], [5.881, 0.801, 20.255], [0.071, 0.71, 20.302], [7.738, 4.78, 16.225], [5.878, 9.412, 24.836], [0.785, 8.748, 17.457], [5.548, 7.665, 23.018], [0.146, 1.024, 18.35], [7.015, 0.666, 24.414], [5.431, 5.894, 18.823], [4.432, 9.415, 23.314], [6.83, 1.883, 18.809], [3.058, 2.416, 24.803], [1.812, 7.702, 21.192], [8.259, 4.154, 22.826], [3.662, 0.719, 20.557], [0.625, 5.917, 24.839], [1.441, 9.5, 20.194], [3.066, 9.416, 24.786], [1.811, 1.791, 20.667], [0.289, 0.668, 23.031], [3.008, 0.677, 22.836], [6.56, 5.558, 14.874], [3.244, 4.112, 16.287], [1.764, 4.16, 24.421], [8.309, 2.415, 24.794], [1.554, 5.82, 21.245], [0.299, 7.664, 23.022], [3.847, 4.003, 11.914], [8.272, 7.666, 22.821], [7.467, 10.154, 20.97], [5.296, 4.28, 20.122], [10.416, 7.903, 14.736], [0.625, 9.411, 24.838], [5.209, 6.166, 16.235], [6.949, 8.437, 20.145], [0.434, 3.935, 19.686], [0.897, 1.152, 15.651], [6.493, 0.815, 17.211], [9.599, 2.402, 21.183], [9.17, 4.212, 20.289], [10.155, 3.586, 16.416], [9.854, 1.523, 16.708], [3.919, 1.597, 16.507], [5.343, 7.538, 14.21], [9.381, 5.775, 21.171], [3.836, 5.368, 17.468], [1.24, 7.786, 11.279], [8.549, 2.744, 17.999], [8.286, 1.675, 15.601], [5.307, 3.116, 18.399], [5.403, 10.238, 15.188], [8.858, 7.982, 18.158], [3.263, 4.498, 19.24], [9.019, 3.194, 13.231], [7.289, 10.481, 15.63], [0.736, 3.589, 14.116], [2.754, 6.798, 17.262]]}, "structure_after_r2SCAN": {"cell_angstrom": [10.5, 10.5, 30.0], "elements": "O Si O O O O Si O O O Si O O O Si O O Si O Si O Si O O O Si O Si Si O Si Si O O O O Si O O O O O Si O O O O O Si Si Si Si O O O O O O O O Si O O Si Si Si O O Si O Si O Hf O O O Hf Hf Hf O O O Hf Hf O O O Hf Hf O O Hf O O O O Hf O O Hf Hf Hf O O O O O O Hf O Hf O O O O O Hf O Hf Hf O Hf O Hf O O O O O O Hf O Hf O O O O O Hf Hf O O O O O O O O Ta O Ta Ba O O Ta Ba O O O O Ba O O Ta Ba O", "tags": "1010111101100101101110101000101111011100001000010010101001000001011011002222222111221221121211111221122211222111212121212121212122112212121112111111111111111111111111", "positions_angstrom": [[7.141, 2.336, 11.355], [9.276, 6.598, 8.873], [9.874, 6.084, 12.786], [2.996, 5.014, 5.156], [9.564, 1.928, 10.204], [7.954, 10.392, 10.944], [9.117, 5.317, 11.546], [8.567, 5.059, 18.427], [1.563, 6.036, 6.887], [8.975, 6.483, 10.414], [8.457, 4.068, 17.146], [9.256, 2.443, 7.44], [2.486, 1.594, 8.88], [1.446, 9.76, 13.536], [8.118, 1.306, 7.329], [8.843, 8.427, 12.431], [2.472, 5.698, 10.322], [5.619, 5.34, 8.427], [4.084, 1.511, 10.745], [3.107, 0.507, 9.909], [7.612, 4.838, 11.665], [3.418, 9.474, 7.41], [7.918, 0.401, 19.412], [8.483, 7.932, 8.354], [3.826, 9.25, 12.561], [4.455, 5.193, 5.858], [5.246, 6.572, 5.496], [1.819, 4.564, 6.223], [2.622, 10.357, 12.671], [4.248, 5.209, 7.516], [4.91, 8.015, 12.589], [0.286, 3.034, 10.243], [6.244, 8.524, 11.819], [10.262, 4.338, 11.021], [0.328, 7.123, 8.819], [4.229, 6.729, 11.846], [7.56, 9.427, 12.201], [1.597, 2.619, 11.133], [0.644, 3.569, 8.727], [4.739, 2.2, 7.573], [10.146, 8.079, 6.445], [4.772, 8.794, 6.834], [9.116, 7.325, 13.615], [6.522, 4.073, 7.908], [7.016, 1.912, 6.295], [3.622, 9.763, 9.012], [6.17, 6.789, 7.954], [2.964, 1.474, 13.002], [5.922, 2.996, 6.817], [5.887, 7.631, 6.581], [7.977, 1.398, 10.322], [8.675, 8.676, 6.929], [8.972, 9.998, 16.139], [8.685, 10.321, 6.978], [2.129, 10.354, 11.049], [0.257, 4.085, 6.12], [2.465, 3.141, 6.744], [7.78, 6.712, 14.21], [2.119, 8.528, 7.263], [7.323, 1.287, 8.744], [10.026, 3.853, 7.573], [3.101, 0.407, 6.677], [5.366, 3.873, 5.557], [3.878, 5.392, 10.944], [0.922, 7.451, 7.326], [7.456, 3.446, 12.573], [6.246, 3.921, 13.582], [9.201, 5.213, 7.974], [3.154, 2.493, 11.682], [5.182, 5.212, 9.959], [3.167, 1.871, 7.425], [7.318, 8.254, 6.091], [9.185, 2.261, 23.199], [7.83, 9.265, 24.66], [2.579, 5.761, 24.669], [7.83, 5.761, 24.661], [9.198, 5.76, 23.192], [6.528, 4.009, 24.298], [9.197, 9.262, 23.191], [4.351, 8.332, 17.998], [2.61, 7.36, 19.628], [9.031, 9.475, 21.114], [1.283, 7.511, 24.299], [6.535, 7.512, 24.291], [6.788, 3.502, 20.034], [7.771, 0.525, 22.709], [5.38, 2.263, 24.727], [2.187, 8.73, 18.149], [4.679, 7.45, 19.862], [2.521, 4.004, 22.718], [3.856, 9.208, 21.078], [1.275, 0.513, 24.306], [2.873, 0.117, 18.602], [7.307, 10.166, 13.592], [4.334, 5.795, 21.114], [2.609, 9.201, 16.081], [4.618, 8.291, 16.001], [0.127, 2.261, 24.729], [5.05, 4.009, 22.914], [0.582, 9.441, 15.494], [1.671, 3.755, 20.604], [3.945, 5.762, 23.197], [-0.198, 4.009, 22.916], [5.39, 5.766, 24.719], [3.74, 2.586, 20.988], [6.652, 8.557, 16.292], [2.534, 7.514, 22.715], [5.049, 0.515, 22.915], [3.933, 2.263, 23.206], [5.427, 0.69, 20.139], [-0.385, 0.548, 20.175], [7.387, 4.736, 16.157], [5.391, 9.26, 24.721], [0.391, 8.648, 17.317], [5.06, 7.513, 22.903], [-0.326, 0.899, 18.229], [6.528, 0.514, 24.298], [4.983, 5.738, 18.691], [3.945, 9.263, 23.199], [6.412, 1.751, 18.693], [2.571, 2.264, 24.687], [1.316, 7.528, 21.074], [7.772, 4.002, 22.71], [3.242, 0.586, 20.455], [0.138, 5.765, 24.723], [0.912, 9.288, 20.02], [2.579, 9.264, 24.671], [1.364, 1.611, 20.53], [-0.199, 0.516, 22.916], [2.52, 0.525, 22.72], [6.291, 5.542, 14.771], [2.857, 3.972, 16.112], [1.277, 4.008, 24.305], [7.822, 2.263, 24.678], [1.131, 5.65, 21.105], [-0.188, 7.512, 22.906], [3.77, 3.971, 11.868], [7.785, 7.514, 22.705], [6.995, 10.026, 20.863], [4.851, 4.134, 19.995], [10.228, 7.845, 14.621], [0.137, 9.259, 24.722], [4.819, 6.058, 16.083], [6.483, 8.314, 20.035], [-0.012, 3.77, 19.585], [0.522, 1.084, 15.556], [6.082, 0.662, 17.105], [9.136, 2.244, 21.07], [8.733, 4.064, 20.215], [9.771, 3.488, 16.344], [9.424, 1.409, 16.576], [3.537, 1.444, 16.43], [5.144, 7.44, 14.074], [8.948, 5.646, 21.067], [3.439, 5.225, 17.333], [1.303, 7.609, 11.327], [8.104, 2.614, 17.841], [7.841, 1.557, 15.462], [4.879, 2.967, 18.269], [5.022, 10.086, 15.063], [8.461, 7.905, 18.118], [2.817, 4.347, 19.087], [8.892, 3.24, 13.212], [6.89, 10.351, 15.512], [0.63, 3.588, 14.232], [2.347, 6.637, 17.12]]}, "run_times": ["melt and quench of 2 cells with the learned potential PET-MAD, 64 runs (166 atoms): 1,967 to 9,373 s each on 4 vCPUs (AMD EPYC, Intel Xeon).", "r²SCAN relaxation, 128 runs (166 atoms): 128 to 1,095 s each on 16 vCPUs (AMD EPYC, Intel Xeon).", "HSE06 single point, 4 runs (166 atoms): 546 to 1,048 s each on 16 vCPUs (AMD EPYC, Intel Xeon)."]}